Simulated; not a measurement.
{"formula": "Hf5C4O", "space_group": "C2/m", "property": "Bader charges", "method": {"name": "r²SCAN, with Bader's analysis of the density", "program": "our DFT code", "known_error": "In our tests on over 100 crystals, our DFT code's and VASP's mean charges of an element differed by 0.01 e in the median, and by about 0.3 e at most, in perchlorates, where our DFT code's match a calculation with all the electrons."}, "notes": ["Sites are numbered by element in the order of the structure's list, and are given only where an element's atoms differ by 0.05 e or more.", "A Bader charge is not an oxidation state: in a salt it's usually smaller, and in an alloy it also counts how the atoms share the space.", "Our own script averages the atoms' charges, and gives any maximum of the density on a bond between two like atoms of a non-metal or metalloid to those atoms.", "Electrons between the atoms, as in an electride, count as an atom's unless the density has a maximum there.", "The values leave out spin–orbit coupling."], "structure": {"cell": {"a": 10.836, "b": 3.27, "c": 8.021, "beta": 119.44}, "sites": [["Hf", "2a", 0, 0, 0], ["Hf", "4i", 0.2038, 0, 0.8078], ["Hf", "4i", 0.396, 0, 0.6083], ["C", "4i", 0.2016, 0, 0.3049], ["C", "4i", 0.4002, 0, 0.1036], ["O", "2c", 0, 0, 0.5]], "relaxed_in": "r²SCAN", "starting_structure": "a calculated one from the Alexandria database"}, "values": {"mean_charges_e": {"Hf": 2.05, "C": -2.18, "O": -1.5}, "charges_of_unlike_sites_e": {"Hf1": 2.01, "Hf2": 2.05, "Hf3": 2.07}, "mean_basin_volumes_Å3": {"Hf": 11.3, "C": 13.9, "O": 11.8}}, "ground_state": {"method": "r²SCAN", "program": "our DFT code", "energy_above_hull_meV_per_atom": 15, "magnetic_order": "none"}, "run_times": {"this_property": ["Our DFT code, r²SCAN single point with Bader charges (10 atoms, 735 k-points): 14 s on 16 vCPUs (AMD EPYC)."]}}